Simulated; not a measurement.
{"fragment": "cyclo[CHCHCHCHCHCHCHCH]", "formula": "C8H8", "face": "η₂-CuAl(001)", "about": "Part of a network of reactions for the thermal atomic layer deposition of CuAl on itself. The slab was cut from the crystal at rev-vdW-DF2's lattice (a = 12.064, b = 4.085, c = 6.914 Å), and is 11.3 Å thick, with its lowest 70% of atoms held and Al and Cu outermost. That cell is monoclinic, with β = 124.9°. In rev-vdW-DF2 it had the lowest surface energy of 43 endings of 6 low-index faces that aren't polar, each in its smallest cell, at chemical potentials midway between those of the film's equilibria with its two neighbouring solids. In rev-vdW-DF2's tests of this slab with Cl, CO and an adatom, a finer k-mesh than the energies' moved an energy of adsorption by up to 0.02 eV (1.6%), a wider cell (where the site was the same) by 0.01 eV (1.1%), and more held layers by 0.05 eV (3.6%), where the percentages are of those energies' mean size. The film is taken to be this form of the crystal, though it may grow in another, or be amorphous.", "method": "Plane-wave PAW DFT. rev-vdW-DF2 made the structures and vibrations, from starts that learned potentials proposed, and r²SCAN+rVV10, optB88-vdW and RPBE are single points on those structures. optB88-vdW is close kin to rev-vdW-DF2, so their agreement shows little, and RPBE has no dispersion, so it binds large fragments too weakly. A star marks what is adsorbed. Each fragment is alone in its cell on a clean face, where a film that grows is crowded and rough. Energies are electronic, with no zero-point energy unless they say so. The slab is Al60Cu55, with its lowest 80 atoms held, in a cell of 1.23 nm² by 27.5 Å, with a dipole correction. Its k-mesh is 2×2 shifted for structures and 3×3 shifted for energies, which are extrapolated from a Gaussian smearing of 0.2 eV. Each energy had a search for lower electronic states. rev-vdW-DF2's also tested for a magnet, and the other methods have spin only where it found one. Free molecules and solids were relaxed in rev-vdW-DF2 too, in cells and meshes of their own, and each method has one cutoff for them and the slab. Atoms count as bonded within 1.22 times the sum of their covalent radii plus 0.1 Å, and hollows of different stacking aren't told apart. Wavenumbers are with the slab held still, so by the reduced mass the stretch of a bond to one of its atoms is too low, by up to about half where that atom is much the lighter.", "search": "The learned potential PET-MAD relaxed 112 starts, which were made by docking it at random sites. It then tried 96 changes to the lowest. Another learned potential relaxed 144 more starts. DFT relaxed 4 of the proposed structures.", "known_errors": ["Against 9 binding energies of H, O and small molecules on Ru, Rh and Ir, derived from measurements, the mean absolute error was 0.33 eV (29% of the mean size) in rev-vdW-DF2, 0.49 (43%) in r²SCAN+rVV10, 0.33 (29%) in optB88-vdW and 0.29 (25%) in RPBE. In rev-vdW-DF2, all of them were too strong. RPBE's error is mostly that of NH₃ and two alkanes, which it binds too weakly or not at all. In rev-vdW-DF2, 7 differences between them of over 0.2 eV (0.61 on average) were 25% off, and 100% had the right sign. So rev-vdW-DF2 missed our pass mark (0.2 eV and 25%, with differences under 50% off and 85% right in sign). Trends between faces are barely tested. No measured case had a halogen, a precursor or a large ligand, or was on Mo or a compound.", "A random 75 early fragments were searched again, about three times as hard and from another seed. In rev-vdW-DF2 that found a state over 0.1 eV lower (3% of a mean formation energy) in 6 of them, by at most 0.8 eV. The larger ones among them had had about 50 to 65 starts on PET-MAD, where later ones have 112."], "first_starts_that_became_something_else_on_PET-MAD": {"[CH]1[CH][CH]2[CH][CH][CH][CH]2[CH]1*": 6}, "adsorption_energy_eV": {"reaction": "cyclo[CHCHCHCHCHCHCHCH](g) → cyclo[CHCHCHCHCHCHCHCH]*", "rev-vdW-DF2": -2.53, "r²SCAN+rVV10": -2.72, "optB88-vdW": -2.59, "RPBE": -1.18, "range": "1.54 eV, 68% of their mean size (0.19 eV without RPBE)", "signs": "agree"}, "formation_energy_eV": {"reaction": "8 CH4(g) → cyclo[CHCHCHCHCHCHCHCH]* + 12 H2(g)", "rev-vdW-DF2": 8.04, "r²SCAN+rVV10": 9.18, "optB88-vdW": 7.86, "RPBE": 10.32, "range": "2.46 eV, 28% of their mean size (1.32 eV without RPBE)", "signs": "agree"}, "desorption": {"about": "Whole, by detailed balance with an ideal gas, assuming that every collision sticks with no barrier, on 15 sites a nm². It may react sooner. The adsorbate's atoms vibrate harmonically on a rigid slab, with imaginary modes and those under 50 cm⁻¹ raised to that, which understates the entropy of what is loosely bound.", "°C": [200, 300, 400], "rev-vdW-DF2_zero_point_change_on_adsorbing_eV": 0.05, "free_energy_of_adsorption_at_10_Pa_eV": {"rev-vdW-DF2": [-1.13, -0.86, -0.58], "r²SCAN+rVV10": [-1.32, -1.05, -0.77], "optB88-vdW": [-1.19, -0.91, -0.64], "RPBE": [0.22, 0.5, 0.77]}, "log10_rate_constant_per_s": {"rev-vdW-DF2": [-8.2, -3.7, -0.5], "r²SCAN+rVV10": [-10.2, -5.3, -1.9], "optB88-vdW": [-8.8, -4.2, -1.0], "RPBE": [6.2, 8.2, 9.6], "range": [16.4, 13.5, 11.5], "range_without_RPBE": [2.0, 1.6, 1.4]}}, "in_rev-vdW-DF2": {"bonded": "C to 1 Al (×4)", "bonds_to_the_slab_Å": {"C5–Al(s)": [2.19], "C9–Al(s)": [2.54], "C11–Al(s)": [2.3], "C15–Al(s)": [2.23]}, "own_bonds_Å": {"C1–C3": 1.39, "C3–C5": 1.45, "C5–C7": 1.43, "C7–C9": 1.38, "C9–C11": 1.44, "C11–C13": 1.4, "C1–C15": 1.45, "C13–C15": 1.42}, "bader_charge_e": -1.37, "bader_charges_e": {"C1": -0.07, "C3": -0.07, "C5": -0.41, "C7": -0.04, "C9": -0.14, "C11": -0.32, "C13": -0.04, "C15": -0.38}, "work_function_eV": {"clean": 4.09, "with_it": 4.04}, "largest_move_of_a_slab_atom_Å": 0.4, "wavenumbers_cm-1": "41 73 83 153 176 202 262 283 317 325 471 491 587 706 718 728 742 749 763 794 814 864 878 903 907 919 963 1153 1158 1291 1296 1307 1373 1412 1423 1444 1461 1515 1524 1550 2995 2996 3006 3014 3022 3028 3032 3048", "poses_and_their_eV_above_it_on_the_structures_mesh": [["C to 1 Al (×4)", 0.0], ["C to 1 Al (×3)", 0.24]], "structure_Å": "C1 0.00 0.00 2.51; H2 -0.11 -1.08 2.67; C3 -1.21 0.67 2.51; H4 -2.07 0.00 2.65; C5 -1.63 2.05 2.39; H6 -2.70 2.15 2.63; C7 -0.95 3.30 2.52; H8 -1.65 4.14 2.58; C9 0.37 3.68 2.52; H10 0.51 4.76 2.64; C11 1.63 2.99 2.40; H12 2.48 3.67 2.54; C13 2.04 1.65 2.41; H14 3.13 1.55 2.38; C15 1.39 0.39 2.38; H16 2.07 -0.43 2.64; Al(s) -1.95 1.96 0.22; Al(s) 1.35 3.49 0.17; Al(s) 1.55 -0.09 0.21"}, "run_times": ["a search for a fragment's poses with the learned potential PET-MAD (131 atoms): 1,003 s on 16 vCPUs (AMD EPYC).", "relaxations with a learned potential, and not DFT (131 atoms): 24 s on one shared H100.", "rev-vdW-DF2 relaxation of a slab, 5 runs (115 to 131 atoms): 109 to 710 s each on 16 vCPUs (AMD EPYC, Intel Xeon).", "rev-vdW-DF2 single point on a slab, with a search for lower electronic states, 3 runs (115 to 131 atoms): 61 to 696 s each on 16 vCPUs (Intel Xeon).", "r²SCAN+rVV10 single point on a slab, with a search for lower electronic states, 2 runs (115 to 131 atoms): 171 to 606 s each on 16 vCPUs (AMD EPYC, Intel Xeon).", "optB88-vdW single point on a slab, with a search for lower electronic states, 2 runs (115 to 131 atoms): 198 to 266 s each on 16 vCPUs (Intel Xeon).", "RPBE single point on a slab, with a search for lower electronic states, 2 runs (115 to 131 atoms): 43 to 105 s each on 16 vCPUs (AMD EPYC, Intel Xeon).", "rev-vdW-DF2 force constants of an adsorbate by finite differences in the DFT code, 3 runs (131 atoms): 715 to 2,359 s each on 16 vCPUs (AMD EPYC, Intel Xeon)."]}